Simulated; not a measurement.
{"formula": "UTaO5", "space_group": "P222_1", "property": "magnetic ground state among collinear orders", "method": {"name": "r²SCAN+U (U = 1 eV on uranium)", "program": "dft", "known_error": "On oxides and halides of Ce and uranium we have tested it on only two measured magnets, which are too few to give its error."}, "notes": ["The moments are spins alone, and a site's is that within a sphere whose radius is about 0.4 of its atom's shortest bond.", "The values with spin–orbit coupling rest on a further run, with no atom moved and the spins started along c. All the others leave it out. A small change in an actinide's spin doesn't show that the coupling matters little.", "The moments on uranium are the spins alone, without the orbital moment, which opposes the spin and is usually as large or larger. The real moments on uranium, and their order, may be quite different, or they may vanish.", "In our tests on UO₂, CeO₂ and CeF₃, the gap in r²SCAN+U was about 1 to 3 eV too narrow (against the measured gaps in Chen and Kaltsoyannis, J. Phys. Chem. C 126, 11426, 2022; Lukens et al., Chemical Science, 2023; and Itoh et al., Journal of Luminescence, 2009).", "With spin–orbit coupling a gap in r²SCAN+U is usually too narrow, so it needn't be nearer the real one than the gap without."], "caution": "Some of these results are doubtful; see the notes after them.", "values": {"magnetic_order": "antiferromagnetic", "kind_of_order_is_decided_in_this_method": true, "net_moment_μB_per_formula_unit": 0.0, "site_moments_μB": {"U": [0.88, -0.88]}, "with_spin_orbit": {"sizes_of_spin_moments_μB": {"U": 0.8}}, "without_it_on_the_same_k_points": {"sizes_of_spin_moments_μB": {"U": 0.88}}, "list_of_orders": [{"order": "the ground state's order (spins opposed in all of the U–U pairs at 3.78 Å, all at 4.07 Å and none at 6.47 Å)", "energy_meV_per_magnetic_atom": -11.1}, {"order": "spins opposed in all of the U–U pairs at 3.78 Å, all at 4.07 Å and all at 6.47 Å", "energy_meV_per_magnetic_atom": -10.9}, {"order": "spins opposed in half of the U–U pairs at 3.78 Å, all at 4.07 Å and none at 6.47 Å", "energy_meV_per_magnetic_atom": -10.3}, {"order": "spins opposed in half of the U–U pairs at 3.78 Å, all at 4.07 Å and all at 6.47 Å", "energy_meV_per_magnetic_atom": -10.3}, {"order": "parallel spins", "energy_meV_per_magnetic_atom": 0}]}, "structure": {"cell": {"a": 4.073, "b": 6.465, "c": 7.486}, "sites": [["U", "2c", 0, 0.4578, 0.25], ["Ta", "2a", 0.9292, 0, 0], ["O", "2a", 0.4868, 0, 0], ["O", "2c", 0, 0.0854, 0.25], ["O", "2d", 0.5, 0.4522, 0.25], ["O", "4e", 0.0091, 0.3037, 0.5436]], "relaxed_in": "r²SCAN+U (U = 1 eV on uranium)", "starting_structure": "a calculated one, made by putting other elements into a structure from the Materials Project or the Crystallography Open Database and relaxing it with the learned potential PET-OMat"}, "ground_state": {"method": "r²SCAN+U", "program": "dft", "energy_above_hull_meV_per_atom": 20}, "notes_on_the_results": {"notes": ["By their coarse meshes of k-points, the list's energies can be several meV off.", "The crystal lies 20 meV per atom above another structure of this formula, one from Alexandria in space group C2/c.", "Spins are opposed in all of the U–U pairs at 3.78 Å and in all at 4.07 Å. The spins form alternating (102) layers, 2.8 Å apart. The pairs that O bridges at over 140° are U–O–U at 4.07 Å (178°), all opposed.", "This is the lowest state found from 13 collinear starts. The list's distances and energies, per U, are from rougher runs with fewer k-points, on the structure relaxed from parallel spins. With the full k-points, and relaxed only where that promised a gain, this state lies 11.1 meV per U below parallel spins. Relaxing this order promised next to no gain, so its structure is the one to which the parallel start relaxed. The list leaves out further states, from −9.7 up.", "The electrons with a U may settle in several states, and this is the lowest that a search found in this cell."]}}